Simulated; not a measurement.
{"formula": "Rb2NaMnO4", "space_group": "P2_1/m", "property": "band gap", "method": {"name": "HSE06, without phonons or spin–orbit coupling", "program": "dft", "known_error": "In our tests on 44 magnetic insulators of 3d metals, HSE06 missed the measured gap, mostly an edge of absorption, by 0.7 eV on average, and was usually too wide."}, "notes": ["The least direct gap is taken within one spin.", "HSE06's band edges were sought on its k-mesh, at points where the ground state's bands lie at or near their edges, and where its own levels pointed to a narrower gap. So a place that symmetry doesn't fix is usually taken from those bands, and is only rough.", "Excitations within a partly filled d shell can absorb light far below this gap.", "Coordinates of k are in the reciprocal axes of the conventional cell.", "The remaining notes are on the crystal's structure and ground state.", "r²SCAN+U can choose the wrong magnetic order, or give one to a crystal that really has none."], "caution": "The crystal's structure or ground state is in some doubt; see the notes after the results.", "values": {"band_gap_eV": 3.63, "gap_type": "indirect", "valence_top_at": "Γ", "conduction_bottom_at": "near k = (0.34, 0, −0.46)", "least_direct_gap_eV": 3.67, "least_direct_gap_at": "near k = (0.19, 0, 0.39)", "sizes_of_the_largest_moments_within_atomic_spheres_μB": {"Mn": 1.56}}, "structure": {"cell": {"a": 5.903, "b": 5.963, "c": 7.869, "beta": 92.45}, "sites": [["Rb", "2e", 0.1298, 0.25, 0.1749], ["Rb", "2e", 0.6953, 0.25, 0.489], ["Na", "2e", 0.6205, 0.25, 0.9702], ["Mn", "2e", 0.2015, 0.25, 0.7446], ["O", "2e", 0.2002, 0.25, 0.5307], ["O", "2e", 0.9338, 0.25, 0.8145], ["O", "4f", 0.3423, 0.0218, 0.8242]], "relaxed_in": "r²SCAN+U (U = 1.7 eV on Mn)", "starting_structure": "a measured one from the Crystallography Open Database"}, "ground_state": {"method": "r²SCAN+U", "program": "dft", "energy_above_hull_meV_per_atom": 0, "band_gap_eV": 2.22, "magnetic_order": "ferromagnetic", "kind_of_order_is_decided_in_this_method": false}, "notes_on_the_results": {"notes": ["Both edges belong to the majority spin.", "The remaining notes are on the crystal's structure and ground state.", "The magnetic order is undecided, since the lowest states are too close to rank with confidence.", "The gap depends on the order: in r²SCAN+U and on the same k-points, another state, with opposed spins and no net moment, has a gap that is 0.18 eV wider."]}, "run_times": {"this_property": ["HSE06 single point with band energies (16 atoms, 30 k-points, bands at 11 k-points, spin-polarised): 59 s on 16 vCPUs (AMD EPYC)."]}}